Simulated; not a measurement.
{"formula": "CsNaNbOF5", "space_group": "Pbcn", "property": "electric field gradients and quadrupole couplings", "method": {"name": "r²SCAN", "program": "dft", "known_error": "In our tests on 74 crystals, 83 quadrupole couplings of various elements lay typically 10% from the measured ones, and within 25% four times in five, though small ones can be far off."}, "notes": ["The gradients are for atoms at rest. Vzz is the tensor's principal value of largest size. A coupling is the size of eQVzz/h, for the isotope's tabulated quadrupole moment Q (Stone, IAEA, INDC(NDS)-0833, 2021). A site's number counts its element's sites in the structure's order.", "The remaining notes are on the crystal's structure and ground state.", "In a wide-gap oxide of Ti, V, Nb, Ta, Mo or W, the gap in r²SCAN is typically 0 to 15% below the measured edge of absorption, by our tests."], "structure": {"cell": {"a": 8.338, "b": 13.301, "c": 11.162}, "sites": [["Cs", "4c", 0, 0.0756, 0.25], ["Cs", "4c", 0, 0.6129, 0.25], ["Na", "8d", 0.2464, 0.3541, 0.0782], ["Nb", "8d", 0.2453, 0.3659, 0.4175], ["O", "8d", 0.2177, 0.4115, 0.2717], ["F", "8d", 0.0213, 0.3777, 0.4668], ["F", "8d", 0.0232, 0.1543, 0.9032], ["F", "8d", 0.2078, 0.0036, 0.9901], ["F", "8d", 0.2198, 0.2215, 0.3863], ["F", "8d", 0.2263, 0.1865, 0.0941]], "relaxed_in": "r²SCAN", "starting_structure": "a measured one from the Crystallography Open Database"}, "values": {"sites": {"Cs1": {"Vzz_1e21_V_per_m2": 3.58, "asymmetry": 0.32, "isotope": "133Cs", "quadrupole_coupling_size_MHz": 0.297, "highest_NQR_line_MHz": 0.063}, "Cs2": {"Vzz_1e21_V_per_m2": -4.55, "asymmetry": 0.4, "isotope": "133Cs", "quadrupole_coupling_size_MHz": 0.377, "highest_NQR_line_MHz": 0.079}, "Na": {"Vzz_1e21_V_per_m2": -0.47, "asymmetry": 0.56, "Vzz_axis": "at 16° to its shortest bond (to F)", "isotope": "23Na", "quadrupole_coupling_size_MHz": 1.19, "highest_NQR_line_MHz": 0.628}, "Nb": {"Vzz_1e21_V_per_m2": -11.7, "asymmetry": 0.16, "isotope": "93Nb", "quadrupole_coupling_size_MHz": 90.5, "highest_NQR_line_MHz": 15.0}, "O": {"Vzz_1e21_V_per_m2": -4.62, "asymmetry": 0.18, "isotope": "17O", "quadrupole_coupling_size_MHz": 2.86, "highest_NQR_line_MHz": 0.852}, "F1": {"Vzz_1e21_V_per_m2": 4.96, "asymmetry": 0.73}, "F2": {"Vzz_1e21_V_per_m2": 5.22, "asymmetry": 0.59}, "F3": {"Vzz_1e21_V_per_m2": 5.18, "asymmetry": 0.43}, "F4": {"Vzz_1e21_V_per_m2": 4.85, "asymmetry": 0.41}, "F5": {"Vzz_1e21_V_per_m2": 2.91, "asymmetry": 0.28}}}, "ground_state": {"method": "r²SCAN", "program": "dft", "energy_above_hull_meV_per_atom": 0, "magnetic_order": "none"}, "run_times": {"this_property": ["r²SCAN single point with electric field gradients (72 atoms, 36 k-points): 47 s on 16 vCPUs (Intel Xeon)."]}}